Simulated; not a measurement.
{"formula": "La3CuGaSe7", "space_group": "P6_3", "property": "band gap", "method": {"name": "HSE06, without phonons or spin–orbit coupling", "program": "dft", "known_error": "In our tests HSE06 closed several narrow gaps, of up to 0.3 eV, and an optical one of 0.75 eV. A zero can also be false where the real crystal has a lower symmetry."}, "notes": ["The calculation keeps the crystal's symmetry, so it could miss a gap that needs orbitals or charges to order, or atoms to pair."], "values": {"band_gap_eV": 0.0}, "structure": {"cell": {"a": 10.644, "c": 6.172}, "sites": [["La", "6c", 0.1383, 0.3662, 0], ["Cu", "2a", 0, 0, 0.4756], ["Ga", "2b", "1/3", "2/3", 0.5867], ["Se", "2b", "1/3", "2/3", 0.2049], ["Se", "6c", 0.0932, 0.5759, 0.7322], ["Se", "6c", 0.0954, 0.2522, 0.4868]], "relaxed_in": "r²SCAN+rVV10", "starting_structure": "a calculated one from the Materials Project"}, "ground_state": {"method": "r²SCAN+rVV10", "program": "dft", "energy_above_hull_meV_per_atom": 23, "band_gap_eV": 0.0, "magnetic_order": "none"}, "notes_on_the_results": {"notes": ["The remaining notes are on the crystal's structure and ground state.", "The ground state's Fermi level lies about 0.3 eV below a gap of about 1.9 eV, with 2 holes between them for every 24 atoms."]}, "run_times": {"this_property": ["HSE06 single point with band energies (24 atoms, 45 k-points, bands at 4 k-points): 96 s on 32 vCPUs (AMD EPYC).", "HSE06 single point (24 atoms, 45 k-points): 55 s on 32 vCPUs (AMD EPYC).", "Together these used 81 vCPU-minutes."]}}